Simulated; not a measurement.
{"formula": "CuB2O4", "space_group": "I-42d", "property": "relaxed structure and ground state", "method": {"name": "PBE0", "program": "dft", "in_general": "The crystal is relaxed with density functional theory in a plane-wave PAW code, using PBE0, a hybrid functional with a quarter of exact exchange, with spin. DFT starts from a learned potential's guess (PET-MAD or PET-OMat) where that lies near the starting structure, and from the starting structure too where the guess goes far. A few collinear magnetic orders are tried wherever a moment survives, and the relaxation keeps the starting symmetry unless such an order lowers it. All this is at 0 K, for perfectly ordered crystals, without zero-point energy, spin–orbit coupling, a Hubbard U or long-range dispersion forces. Here r²SCAN relaxes each crystal first and searches its magnetic orders. PBE0 then relaxes it again on a coarser k-mesh, and its energy is corrected to the usual mesh by the change that r²SCAN shows between the two. In HSE06, where we tested it, that leaves an error of about 2 meV per atom in an insulator, and up to 20 in a metal. Where both functionals give a crystal no moments and a gap of over 0.15 eV, and r²SCAN shows that the coarser mesh displaces its structure, that is corrected in the same way."}, "structure": {"cell": {"a": 11.477, "c": 5.626}, "sites": [["Cu", "4a", 0, 0, 0], ["Cu", "8d", 0.4183, 0.25, 0.125], ["B", "8d", 1, 0.25, 0.125], ["B", "16e", 0.1479, 0.6852, 0.447], ["O", "8d", 0.2528, 0.25, 0.125], ["O", "8d", 0.5841, 0.25, 0.125], ["O", "16e", 0.069, 0.6591, 0.2461], ["O", "16e", 0.0742, 0.1879, 0.2972]], "relaxed_in": "PBE0", "starting_structure": "a measured one from the Crystallography Open Database", "before_relaxation": {"space_group": "I-42d", "cell": {"a": 11.484, "c": 5.62}, "sites": [["Cu", "4a", 0, 0, 0], ["Cu", "8d", 0.4185, 0.25, 0.125], ["B", "8d", 0.9989, 0.25, 0.125], ["B", "16e", 0.1484, 0.6838, 0.4492], ["O", "8d", 0.2528, 0.25, 0.125], ["O", "8d", 0.5827, 0.25, 0.125], ["O", "16e", 0.0708, 0.659, 0.2481], ["O", "16e", 0.0745, 0.189, 0.2956]]}}, "values": {"volume_Å3_per_atom": 8.82, "density_g_per_cm3": 4.01, "formation_energy_eV_per_atom": -2.069, "band_gap_eV": 4.57, "least_direct_gap_eV": 4.58, "magnetic_order": "ferrimagnetic", "net_spin_moment_μB_per_formula_unit": 0.67, "largest_atomic_spin_moment_μB": 0.77}, "measured": ["Measured at an unlisted temperature: a = 11.484 Å and c = 5.620 Å (Martinez-Ripoll et al., Acta Crystallographica B, 1971; COD 9013890). The relaxed volume is the same. In the measured cell, the relaxed fractional coordinates put every atom within 0.03 Å of its measured place."], "notes_on_the_results": {"notes": ["Relaxed CuB₂O₄: space group I-42d, 42 atoms in the primitive cell, 8.82 Å³ per atom, 4.01 g/cm³", "Neighbours: Cu1 has 4 O at 1.99 Å [CuO₄ square]. Cu2 has 4 O (2 at 1.90 and 2 at 1.98 Å) [CuO₄ square]. B1 and B2 have 4 O at 1.45 to 1.48 Å. O1, O2, O3 and O4 have 2 B at 1.45 to 1.48 Å (114 to 123° apart) and 1 Cu at 1.90 to 1.99 Å. The shortest Cu–Cu distance is 3.68 Å.", "Formation energy: −2.069 eV per atom, from fcc Cu (space group Fm-3m), α-rhombohedral B (space group R-3m) and O₂ molecules.", "Magnetism: undecided, since a doubled cell would be over our limit of 80 atoms, and so no order that alternates from cell to cell was tried. The results here are for the lowest order that was found without doubling the cell, which is ferrimagnetic, with a net moment of 0.67 μB per formula unit (μ₀M = 0.126 T). There too, the lowest states are too close to rank with confidence. That doubt is from r²SCAN's search. Spins are opposed in half of the Cu1–Cu2 pairs at 3.68 Å and in none of the Cu2–Cu2 pairs at 4.49 Å. The moments within atomic spheres, whose radii are about 0.4 of each atom's shortest bond and so grow with it, are Cu1 ±0.77, Cu2 0.77, O1 0.05, O2 0.04, O3 ±0.05, O4 0.05 μB. r²SCAN searched the magnetic orders from 11 collinear starts, and its best with opposed spins was then relaxed in PBE0, as were parallel spins. In PBE0 it lies 1.1 meV per Cu below them. In r²SCAN itself, the best order with opposed spins lies 3.8 meV per Cu below parallel spins.", "r²SCAN had relaxed the crystal to 8.83 Å³ per atom.", "Band gap (PBE0): 4.57 eV, indirect, from a point near k = (1, 0, 0.21) to the zone-boundary point k = (0.5, 0.5, 0). Both edges belong to the majority spin. The least direct gap within one spin is 4.58 eV, at a point near k = (1, 0, 0.21). On this structure r²SCAN's gap is 1.46 eV, and its least direct gap within one spin is 1.47 eV. Here k is in the reciprocal axes of the conventional cell."]}, "run_times": {"this_calculation": ["The learned potential PET-MAD, first guess at the structure, which DFT may not use (42 atoms): 10 s on 4 vCPUs (AMD EPYC).", "r²SCAN single point, 8 runs (42 atoms, 24 k-points): from 12 s (light settings) to 32 s (spin-polarised) on 4 vCPUs (Intel Xeon), summing to 3.0 min.", "r²SCAN single point, 11 runs (42 atoms, spin-polarised): from 9 s (24 k-points, light settings) to 72 s (160 k-points) on 16 vCPUs, summing to 6.1 min.", "r²SCAN relaxation (42 atoms, 45 k-points, spin-polarised, 5 steps): 31 s on 16 vCPUs (Intel Xeon).", "PBE0 single point, 2 runs (42 atoms, 24 k-points, spin-polarised): 4.6 to 5.2 min each on 32 vCPUs (AMD EPYC).", "PBEsol+U single point, 4 runs (42 atoms, 3×3×3 k-mesh, spin-polarised): 20 to 32 s each on 4 vCPUs, summing to 1.7 min.", "PBEsol+U search for the lowest filling of the orbitals, 2 runs (42 atoms, 3×3×3 k-mesh, spin-polarised, light settings): 51 s to 2.3 min each on 4 vCPUs (Intel Xeon).", "PBE0 single point, 2 runs (42 atoms, 24 k-points, spin-polarised): 3.0 to 8.6 min each on 32 vCPUs.", "PBE0 relaxation, 2 runs (42 atoms, 24 k-points, spin-polarised, 4 steps): 1.8 to 3.4 min each on 32 vCPUs (AMD EPYC).", "r²SCAN single point with band energies, 2 runs (42 atoms, 160 k-points, spin-polarised): 51 s (bands at 37 k-points) and 70 s (bands at 12 k-points) on 16 vCPUs (AMD EPYC).", "PBE0 single point with band energies (42 atoms, 24 k-points, bands at 3 k-points, spin-polarised): 6.7 min on 16 vCPUs (Intel Xeon).", "Together these used 19 vCPU-hours."]}}